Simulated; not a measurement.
{"formula": "Hf6CoGa2", "space_group": "P-62m", "property": "phonon-limited electrical resistivity", "method": {"name": "An attempt at harmonic phonons and their coupling to each spin's electrons by linear response in PBEsol, without spin–orbit coupling", "program": "dft", "known_error": "It leaves out magnons and disorder of the spins, and in our tests it gave 0.24 to 0.79 times the measured resistivities of seven magnets that are ordered at 300 K, and Fe's current a polarisation of 21%, against 77% measured in a film (arXiv:2412.20531)."}, "notes": ["It's in PBEsol since we don't run r²SCAN's linear response on magnets.", "The remaining notes are on the crystal's structure and ground state.", "r²SCAN puts the magnetic metals Cr, Fe and Co too low in energy beside many of their compounds, so one that has been made can seem unstable, most of all where that element is among its competing phases."], "caution": "The crystal's structure or ground state is in some doubt; see the notes after the results.", "structure": {"cell": {"a": 7.724, "c": 3.323}, "sites": [["Hf", "3f", 0.4011, 0, 0], ["Hf", "3g", 0.7514, 0, 0.5], ["Co", "1a", 0, 0, 0], ["Ga", "2d", "1/3", "2/3", 0.5]], "relaxed_in": "r²SCAN", "starting_structure": "a calculated one from the Materials Project"}, "values": {"resistivity_300K_microohm_cm": null}, "ground_state": {"method": "r²SCAN", "program": "dft", "energy_above_hull_meV_per_atom": 11, "magnetic_order": "ferromagnetic", "kind_of_order_is_decided_in_this_method": false}, "notes_on_the_results": {"notes": ["No value is given. PBEsol loses its moments, so the response would be of another state than the ground state's. Either state may be the real one.", "The remaining notes are on the crystal's structure and ground state.", "The magnetic order is undecided, since the lowest states are too close to rank with confidence. DFT often gives a metal weak moments that the real one lacks, so this one's may not be real.", "The moments vanish in a run with spin–orbit coupling, so the magnetic order that is given may exist only without it."]}, "run_times": {"this_property": ["PBEsol single point, 3 runs (9 atoms): from 14 s (63 k-points, spin-polarised) to 50 s (735 k-points, spin-polarised) on 4 vCPUs (AMD EPYC), summing to 91 s.", "PBEsol relaxation (9 atoms, 275 k-points, 6 steps): 27 s on 4 vCPUs (AMD EPYC).", "PBEsol relaxation (9 atoms, 735 k-points, 4 steps): 14 s on 16 vCPUs (AMD EPYC).", "Together these used 12 vCPU-minutes."]}}